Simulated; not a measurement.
{"formula": "ScNi2P2", "space_group": "P4/nmm", "property": "orbital make-up of the electronic states", "method": {"name": "r²SCAN, with Löwdin's projections of the states", "program": "our DFT code", "known_error": "In our tests on 61 crystals, our DFT code and VASP agreed within 0.05 eV on a centre and 1 point on a share nine times in ten, but another choice of orbitals often changes a share by 10 to 60% of itself, and typically moves a centre by 0.1 eV, or by 0.3 for an early metal's d and 0.7 for a metal's p."}, "notes": ["Our DFT code projects the states on free atoms' orbitals, made orthogonal by Löwdin's method, and our own script averages over energy, so counts and shares are approximate.", "A shell's centre is the mean energy of the middle 80% of its filled states, over all its element's atoms, and its marks are the means around their 10% and 90% points. Its count includes its share of the bonds, so a formally empty shell has one too.", "Energies are from the Fermi level, and states are counted down to −12 eV, or −17 for Sc 3d and P 3p. A shell may have gaps between its marks, so its centre is a mean and needn't be a level. Weight in a distant band can pull a mark far out, and the centre too.", "Densities of states are of both spins, and are converged to about 5%, except beside narrow peaks and in dips. Those at the Fermi level are averaged over about 0.1 eV, so beside a steep edge they take in its tail.", "The rest of the states lies in shells that aren't named, such as most elements' outer s, or in no orbital, as between the atoms. Most metals' empty p shells aren't projected on, so their neighbours' counts and shares take in part of that weight.", "The d shell of Sc is wide enough to take in part of the neighbours' states, so its weight in the filled states and at the Fermi level can be too high."], "caution": "The crystal's structure or ground state is in some doubt; see the notes after the results.", "values": {"filled_shells": {"Sc 3d": {"electrons_per_atom": 2.0, "centre_eV": -2.83, "lower_mark_eV": -8.4, "upper_mark_eV": -0.5}, "Ni 3d": {"electrons_per_atom": 8.8, "centre_eV": -2.93, "lower_mark_eV": -5.2, "upper_mark_eV": -1.2}, "P 3p": {"electrons_per_atom": 3.8, "centre_eV": -5.25, "lower_mark_eV": -8.0, "upper_mark_eV": -1.6}}, "states_at_the_fermi_level_per_eV_per_atom": 0.34, "mean_states_per_eV_per_atom_in_ranges_from_the_fermi_level": {"−1.5 to 0 eV": 0.51, "−0.3 to 0 eV": 0.36, "0 to 0.3 eV": 0.36, "0 to 1.5 eV": 0.38}, "shares_at_the_fermi_level_percent": {"Ni 3d": 43, "Sc 3d": 26, "P 3p": 23, "the rest": 8}, "states_at_the_fermi_level_per_eV_per_atom_of_its_element": {"Sc 3d": 0.43, "Ni 3d": 0.36, "P 3p": 0.19}}, "structure": {"origin_choice": 2, "cell": {"a": 3.847, "c": 8.944}, "sites": [["Sc", "2c", 0.25, 0.25, 0.2504], ["Ni", "2a", 0.75, 0.25, 0], ["Ni", "2c", 0.25, 0.25, 0.6231], ["P", "2b", 0.75, 0.25, 0.5], ["P", "2c", 0.25, 0.25, 0.8672]], "relaxed_in": "r²SCAN", "starting_structure": "a calculated one from the Alexandria database"}, "ground_state": {"method": "r²SCAN", "program": "our DFT code", "energy_above_hull_meV_per_atom": 80, "magnetic_order": "none"}, "notes_on_the_results": {"notes": ["Within 1.5 eV of the Fermi level the density of states, per eV and atom and averaged over about 0.1 eV, is highest (0.83) at −0.75 eV. It stays above half of that from −1.08 to −0.33 eV. Within 1.5 eV of the Fermi level it is lowest (0.27) at +0.95 eV.", "The remaining notes are on the crystal's structure and ground state.", "Another structure of this formula, one built by analogy with a form of YNi₂P₂, in space group I4/mmm, lies 74 meV per atom below the crystal."]}, "run_times": {"this_property": ["Our DFT code, r²SCAN single point with density of states (10 atoms, 324 k-points, 2,312-point k-mesh for the density of states): 29 s on 16 vCPUs (Intel Xeon)."]}}